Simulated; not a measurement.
{"formula": "Cu2NiTaO6", "space_group": "P1", "property": "electric field gradients and quadrupole couplings", "method": {"name": "r²SCAN+U (U = 3 eV on Cu and 2.4 eV on Ni)", "program": "our DFT code", "known_error": "In our tests on 74 crystals, none a known magnet or with a U, 83 quadrupole couplings lay typically 10% from the measured ones, but small ones can be far off, and in four salts with nearly degenerate d orbitals Fe's Mössbauer splittings were mostly 1.6 to 3 times too large."}, "notes": ["The gradients are for atoms at rest. Vzz is the tensor's principal value of largest size. A coupling is the size of eQVzz/h, for the isotope's tabulated quadrupole moment Q (Stone, IAEA, INDC(NDS)-0833, 2021). A site's number counts its element's sites in the structure's order.", "Spin–orbit coupling is left out, which can move the gradients at and beside Ta. In our tests it moved some heavy elements' by next to nothing, and Bi's in Bi₂Se₃ by over half.", "The gradient at Ni is less sure than the known error says. In our repeats of gradients over 0.3 × 10²¹ V/m² that passed our other checks, our DFT code's and VASP's sizes differed by over a quarter at 17 of 48 sites of Ni and 12 of 44 of Ir, against 4% of all others.", "The gradients are those of the magnetic state, whose order, uneven filling of the orbitals or slight distortion can give a site a gradient or an asymmetry that the structure's symmetry forbids. Where it makes a site's atoms differ, the largest is given. An NQR line leaves out the hyperfine field of that order, which would split it.", "The remaining notes are on the crystal's structure and ground state.", "In our tests on ten oxides and oxychlorides of divalent Cu, the gap in r²SCAN with a U missed measured ones by 0.4 eV on average, and was from 1.0 too narrow to 0.4 too wide.", "r²SCAN+U can choose the wrong magnetic order, or give one to a crystal that really has none.", "Where Cu is beyond divalent, the gap and the moments can be false: r²SCAN with a U gave both to LaCuO₃, whose films are paramagnetic metals (Wang et al., arXiv:2504.07369, 2025)."], "caution": "Some of these results are doubtful; see the notes after them.", "structure": {"cell": {"a": 5.007, "b": 5.084, "c": 5.405, "alpha": 63.45, "beta": 89.26, "gamma": 61.29}, "sites": [["Cu", "1a", 0, 0, 0], ["Cu", "1a", 0.5117, -0.0131, 0.5101], ["Ni", "1a", 0.793, 0.4103, 0.398], ["Ta", "1a", 0.2972, 0.4037, 0.9065], ["O", "1a", 0.071, 0.5398, 0.1757], ["O", "1a", 0.2277, 0.8639, 0.7151], ["O", "1a", 0.39, 0.9088, 0.206], ["O", "1a", 0.5915, 0.2006, 0.7073], ["O", "1a", 0.7033, 0.1919, 0.206], ["O", "1a", 0.9379, 0.4669, 0.7147]], "relaxed_in": "r²SCAN+U (U = 3 eV on Cu and 2.4 eV on Ni)", "starting_structure": "a calculated one from the Alexandria database"}, "values": {"sites": {"Cu1": {"Vzz_1e21_V_per_m2": -1.42, "asymmetry": 0.49, "Vzz_axis": "at 32° to its shortest bond (to O)", "isotope": "63Cu", "quadrupole_coupling_size_MHz": 7.54, "highest_NQR_line_MHz": 3.92}, "Cu2": {"Vzz_1e21_V_per_m2": -21.0, "asymmetry": 0.05, "Vzz_axis": "towards a neighbouring O", "isotope": "63Cu", "quadrupole_coupling_size_MHz": 112, "highest_NQR_line_MHz": 56.0}, "Ni": {"Vzz_1e21_V_per_m2": 5.34, "asymmetry": 0.1, "isotope": "61Ni", "quadrupole_coupling_size_MHz": 20.9, "highest_NQR_line_MHz": 10.5}, "Ta": {"Vzz_1e21_V_per_m2": 14.8, "asymmetry": 0.38, "isotope": "181Ta", "quadrupole_coupling_size_MHz": 1134, "highest_NQR_line_MHz": 239}, "O1": {"Vzz_1e21_V_per_m2": 7.5, "asymmetry": 0.81, "isotope": "17O", "quadrupole_coupling_size_MHz": 4.64, "highest_NQR_line_MHz": 1.27}, "O2": {"Vzz_1e21_V_per_m2": 5.83, "asymmetry": 0.23, "isotope": "17O", "quadrupole_coupling_size_MHz": 3.61, "highest_NQR_line_MHz": 1.07}, "O3": {"Vzz_1e21_V_per_m2": 8.14, "asymmetry": 0.67, "isotope": "17O", "quadrupole_coupling_size_MHz": 5.04, "highest_NQR_line_MHz": 1.41}, "O4": {"Vzz_1e21_V_per_m2": 4.94, "asymmetry": 0.33, "isotope": "17O", "quadrupole_coupling_size_MHz": 3.06, "highest_NQR_line_MHz": 0.899}, "O5": {"Vzz_1e21_V_per_m2": 6.89, "asymmetry": 0.68, "isotope": "17O", "quadrupole_coupling_size_MHz": 4.26, "highest_NQR_line_MHz": 1.19}, "O6": {"Vzz_1e21_V_per_m2": 4.99, "asymmetry": 0.61, "isotope": "17O", "quadrupole_coupling_size_MHz": 3.09, "highest_NQR_line_MHz": 0.872}}}, "ground_state": {"method": "r²SCAN+U", "program": "our DFT code", "energy_above_hull_meV_per_atom": 108, "magnetic_order": "ferrimagnetic", "kind_of_order_is_decided_in_this_method": false}, "notes_on_the_results": {"notes": ["By Löwdin's projections, Cu1's d orbitals hold 9.11 electrons, and dxy + dx²−y² − (dxz + dyz)/2 − dz² is 0.00, with z along the axis of Vzz; Cu2's d orbitals hold 9.26 electrons, and dxy + dx²−y² − (dxz + dyz)/2 − dz² is −0.65, with z along the axis of Vzz. These counts move charge from anions to cations, so they compare only between sites with like neighbours, and to about 0.03 electron. A positive imbalance makes Vzz more positive, but uneven p orbitals, which aren't counted, often outweigh it.", "Where the asymmetry is near 1, Vzz's sign and axis say little.", "The remaining notes are on the crystal's structure and ground state.", "The magnetic order is undecided, since the lowest states are too close to rank with confidence.", "The gap depends on the order: in r²SCAN+U and on the same k-points, another state, with opposed spins and no net moment, has a gap that is 0.13 eV wider.", "The electrons with a U may settle in several states, and this is the lowest that a search found in this cell."]}, "run_times": {"this_property": ["Our DFT code, r²SCAN+U single point with electric field gradients (10 atoms, 384 k-points, spin-polarised): 47 s on 16 vCPUs (AMD EPYC).", "Our DFT code, r²SCAN+U single point (10 atoms, 384 k-points, spin-polarised): 63 s on 16 vCPUs (AMD EPYC).", "Together these used 29 vCPU-minutes."]}}